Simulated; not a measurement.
{"step": "cyclo[CH2CH2CH2CH2CH2CH2]* → cyclo[CH2CH2CH2CH2CH2CH]* + H*", "face": "C54-TiSi₂(131)", "about": "Part of a network of reactions for the thermal atomic layer deposition of TiSi2 on itself. The slab was cut from the crystal at rev-vdW-DF2's lattice (a = 4.805, b = 8.267, c = 8.541 Å), and is 7.5 Å thick, with its lowest 50% of atoms held and Si and Ti outermost. In rev-vdW-DF2 its surface energy is 10% above that of the lowest face that was tried, (111), at chemical potentials midway between those of the film's equilibria with its two neighbouring solids. In rev-vdW-DF2's tests of this slab with Cl, CO and an adatom, a finer k-mesh than the energies' moved an energy of adsorption by up to 0.01 eV (0.8%), a wider cell (where the site was the same) by 0.008 eV (0.5%), and more held layers by 0.01 eV (0.7%), where the percentages are of those energies' mean size. By rev-vdW-DF2's static energies this ending would take up more Si even at the film's Si-poor limit, so a lone fragment here binds to a face that would probably be partly covered. The film is taken to be this form of the crystal, though it may grow in another, or be amorphous.", "method": "Plane-wave PAW DFT in our DFT code. rev-vdW-DF2 made the structures and vibrations, from starts that learned potentials proposed, and r²SCAN+rVV10, optB88-vdW and RPBE are single points on those structures. optB88-vdW is close kin to rev-vdW-DF2, so their agreement shows little, and RPBE has no dispersion, so it binds large fragments too weakly. A star marks what is adsorbed. Each fragment is alone in its cell on a clean face, where a film that grows is crowded and rough. Energies are electronic, with no zero-point energy unless they say so. The slab is Ti24Si48, with its lowest 36 atoms held, in a cell of 1.11 nm² by 27.5 Å, with a dipole correction. Its k-mesh is 2×2 shifted for structures and 3×3 shifted for energies, which are extrapolated from a Gaussian smearing of 0.2 eV. Each energy had a search for lower electronic states. rev-vdW-DF2's also tested for a magnet, and the other methods have spin only where it found one. Wavenumbers are with the slab held still, so by the reduced mass the stretch of a bond to one of its atoms is too low, by up to about half where that atom is much the lighter. Reactants and products are each at their lowest found, and apart, from runs that aren't among those timed here. Free molecules and solids were relaxed in rev-vdW-DF2 too, in cells and meshes of their own, and each method has one cutoff for them and the slab. Atoms count as bonded within 1.22 times the sum of their covalent radii plus 0.1 Å, and hollows of different stacking aren't told apart.", "search": "The learned potential PET-MAD began 18 scans and 40 guesses with the bonds half made, and refined the lowest, which it also tried at 24 other places. Another learned potential climbed from 32 copies of the lowest tops. DFT tried 3 of the lowest paths, and a lower one may exist. Moves between sites and conformers are taken to be faster than the step. One calculator jumped between all these structures, which is the likely cause of any warning on its trajectory's energy.", "known_errors": ["Against 15 barriers of small molecules on Ru, Rh, Ir and NiAl, derived from measurements (three are those of functionals that match molecular beams, one of them RPBE), the mean absolute error was 0.41 eV (46% of the mean size) in rev-vdW-DF2, 0.50 (55%) in r²SCAN+rVV10, 0.35 (39%) in optB88-vdW and 0.16 (18%) in RPBE. On average rev-vdW-DF2 put the 7 from the gas 0.56 eV (77%) too low, the 5 splittings on the surface 0.29 eV (31%) too low and the 3 recombinations 0.28 eV (22%) too high. In rev-vdW-DF2, 29 differences between them of over 0.2 eV (0.87 on average) were 58% off, and 86% had the right sign. So rev-vdW-DF2 missed our pass mark (0.2 eV and 25%, with differences under 50% off and 85% right in sign). RPBE met it. Trends between faces are barely tested. No measured case had a halogen, a precursor or a large ligand, or was on Mo or a silicide.", "A random 162 steps were searched again on PET-MAD alone, about three times as hard and from another seed. In rev-vdW-DF2 its top was over 0.1 eV lower (about 14% of a typical barrier) in 24, and that much higher in 11. Only 10 of the lower ones were converged saddles that lead to the products, and those were at most 0.5 eV lower.", "As a test of the program alone, VASP made r²SCAN+rVV10 single points on the same structures for 1099 steps of smaller fragments without spin. Its barriers differed from our DFT code's by a mean 0.004 eV (0.6% of their mean size), and by at most 0.03."], "outcome": "The top is a saddle that was converged on DFT's forces, with a negative curvature along its mode. DFT relaxations from its two sides gave the structures before and after it. Those could stop at 0.05 eV/Å, so either may be a shelf and no true minimum.", "top_above_the_reactants_eV": {"rev-vdW-DF2": 0.91, "r²SCAN+rVV10": 0.97, "optB88-vdW": 0.96, "RPBE": 1.2, "range": "0.29 eV, 29% of their mean size (0.06 eV without RPBE)"}, "top_above_the_free_molecule_eV": {"rev-vdW-DF2": 0.09, "r²SCAN+rVV10": 0.1, "optB88-vdW": 0.06, "RPBE": 1.25, "range": "1.19 eV, 317% of their mean size (0.04 eV without RPBE)", "signs": "agree"}, "reaction_energy_eV": {"rev-vdW-DF2": 0.24, "r²SCAN+rVV10": 0.24, "optB88-vdW": 0.29, "RPBE": 0.47, "range": "0.23 eV, 74% of their mean size (0.05 eV without RPBE)", "signs": "agree"}, "rates": {"about": "By transition-state theory, at kT/h over the highest in free energy of the top and the two sides, with no tunnelling, diffusion or count of equivalent paths. Where two fragments meet, a constant is per site, and is to be multiplied by both coverages. The adsorbate's atoms vibrate harmonically on a rigid slab, with imaginary modes and those under 50 cm⁻¹ raised to that, which understates the entropy of what is loosely bound.", "°C": [200, 300, 400], "forward": {"rev-vdW-DF2_zero_point_change_to_the_top_eV": -0.2, "rev-vdW-DF2_prefactor_over_the_top_at_300_°C_per_s": "1.3e+12", "log10_rate_constant_per_s": {"rev-vdW-DF2": [4.5, 5.9, 6.8], "r²SCAN+rVV10": [3.9, 5.4, 6.4], "optB88-vdW": [4.0, 5.5, 6.5], "RPBE": [1.4, 3.3, 4.7], "range": [3.1, 2.6, 2.1], "range_without_RPBE": [0.6, 0.5, 0.4]}}, "backward": {"rev-vdW-DF2_zero_point_change_to_the_top_eV": -0.06, "rev-vdW-DF2_prefactor_over_the_top_at_300_°C_per_s": "1.1e+13", "log10_rate_constant_per_s": {"rev-vdW-DF2": [6.5, 7.7, 8.5], "r²SCAN+rVV10": [5.9, 7.2, 8.1], "optB88-vdW": [6.6, 7.7, 8.6], "RPBE": [5.8, 7.1, 8.1], "range": [0.8, 0.6, 0.5], "range_without_RPBE": [0.7, 0.5, 0.5]}}, "from_the_gas": {"about": "Of an ideal gas that is trapped at every collision, and then either leaves or takes this step, on 15 sites a nm².", "collisions_per_site_and_s_at_10_Pa": [8800.0, 8000.0, 7400.0], "log10_chance_per_collision": {"rev-vdW-DF2": [-3.2, -3.2, -3.1], "r²SCAN+rVV10": [-3.2, -3.2, -3.2], "optB88-vdW": [-2.8, -2.9, -2.9], "RPBE": [-15.6, -13.4, -11.8], "range": [12.8, 10.5, 8.9], "range_without_RPBE": [0.4, 0.3, 0.3]}}}, "in_rev-vdW-DF2": {"apart": {"cyclo[CH2CH2CH2CH2CH2CH2]*": "C to 1 Ti; H to 1 Ti", "cyclo[CH2CH2CH2CH2CH2CH]*": "C to 1 Si; C to 1 Ti; H to 1 Ti", "H*": "H to 2 Ti"}, "along_the_path": {"before": {"eV_against_the_top_on_the_structures_mesh": -0.82, "parting_C4–H6_Å": 1.13, "bonded": "C to 1 Ti; H to 1 Ti"}, "top": {"eV_against_the_top_on_the_structures_mesh": 0.0, "parting_C4–H6_Å": 1.85, "bonded": "C to 1 Ti (×2); H to 1 Si and 1 Ti; H to 1 Ti"}, "after": {"eV_against_the_top_on_the_structures_mesh": -0.08, "parting_C4–H6_Å": 2.51, "bonded": "C to 1 Ti (×2); H to 1 Si and 1 Ti; H to 1 Ti"}}, "at_the_top": {"bonds_to_the_slab_Å": {"C4–Ti(s)": [2.19], "H6–Si(s)": [1.66], "H6–Ti(s)": [1.89], "C7–Ti(s)": [2.56], "H9–Ti(s)": [2.11]}, "own_bonds_Å": {"C1–C4": 1.52, "C4–C7": 1.51, "C7–H9": 1.14, "C7–C10": 1.53, "C10–C13": 1.53, "C1–C16": 1.53, "C13–C16": 1.53}, "bader_charge_e": -0.75, "bader_charges_e": {"C1": 0.06, "C4": -0.28, "C7": -0.03, "C10": 0.05, "C13": 0.05, "C16": 0.04}, "work_function_eV": {"clean": 4.38, "with_it": 4.0}, "d_band_centre_of_the_bonded_atoms_when_clean_eV": 0.95, "largest_move_of_a_slab_atom_Å": 0.17, "wavenumbers_cm-1": "144i 40 60 73 152 158 200 273 338 429 441 528 654 754 762 793 836 858 872 898 947 992 1025 1033 1079 1085 1106 1118 1212 1214 1237 1246 1278 1297 1317 1324 1330 1334 1410 1430 1435 1442 1467 2494 2839 2859 2878 2881 2902 2916 2920 2966 2968 2968", "structure_Å": "C1 0.00 0.00 3.05; H2 -0.72 -0.63 2.50; H3 0.39 -0.64 3.87; C4 1.14 0.39 2.14; H5 1.77 -0.50 1.91; H6 -0.04 1.18 0.97; C7 2.01 1.56 2.56; H8 2.85 1.22 3.20; H9 2.59 2.00 1.68; C10 1.24 2.70 3.23; H11 1.96 3.43 3.65; H12 0.67 3.26 2.46; C13 0.28 2.18 4.29; H14 -0.25 3.03 4.76; H15 0.85 1.68 5.10; C16 -0.72 1.20 3.67; H17 -1.44 0.85 4.43; H18 -1.31 1.73 2.90; Ti(s) 1.62 0.99 0.09; Si(s) -0.98 2.12 -0.04"}}, "notes": ["No barrier was sought between the gas and its adsorbed state."], "run_times": ["a search for a fragment's poses with the learned potential PET-MAD (90 atoms): 707 s on 16 vCPUs (AMD EPYC).", "a search for a step's saddles with the learned potential PET-MAD (90 atoms): 573 s on 16 vCPUs (AMD EPYC).", "rev-vdW-DF2 search for a saddle and its ends in our DFT code, with the learned potential PET-MAD choosing the steps (90 atoms): 1,076 s on 16 vCPUs (Intel Xeon).", "rev-vdW-DF2 relaxation of a slab in our DFT code (72 atoms): 31 s on 16 vCPUs (AMD EPYC).", "rev-vdW-DF2 single point on a slab in our DFT code, with a search for lower electronic states, 3 runs (72 to 90 atoms): 82 to 1,055 s each on 16 vCPUs (AMD EPYC, Intel Xeon).", "r²SCAN+rVV10 single point on a slab in our DFT code, with a search for lower electronic states, 2 runs (72 to 90 atoms): 237 to 293 s each on 16 vCPUs (Intel Xeon).", "optB88-vdW single point on a slab in our DFT code, with a search for lower electronic states, 2 runs (72 to 90 atoms): 39 to 46 s each on 16 vCPUs (AMD EPYC, Intel Xeon).", "RPBE single point on a slab in our DFT code, with a search for lower electronic states, 2 runs (72 to 90 atoms): 31 to 40 s each on 16 vCPUs (AMD EPYC).", "searches for saddles and their ends with a learned potential, and not DFT (90 atoms): 28 s on one shared H100.", "rev-vdW-DF2 force constants of an adsorbate by finite differences in our DFT code, 3 runs (90 atoms): 372 to 577 s each on 16 vCPUs (AMD EPYC)."]}